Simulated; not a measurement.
{"formula": "CaVSi2O7", "space_group": "C2", "property": "magnetic ordering temperature, exchange couplings and magnons", "method": {"name": "r²SCAN+U (U = 1 eV on V) fit to collinear orders' energies, with a classical Monte Carlo", "program": "The DFT code and UppASD 6.0.2", "known_error": "On oxides and fluorides with a U it was mostly too low, and came within a quarter of the measured ordering temperature for 7 of 9 in our first test but only 1 of 11 in a second, where it gave 0.1 to 2 times the measured one, and it was far too high for a ferromagnetic iodide."}, "notes": ["The couplings are from the energies of collinear orders, with the relaxed crystal held. 10 runs were made, in cells of up to 22 atoms. The k-meshes have 36 to 45 points.", "They are fitted to E = −Σ J e·e over pairs of unit vectors, so a positive J favours parallel spins. There are 5 couplings, out to 7.4 Å, which take in those of longer bonds. The fit has no separate term for one bond within that reach, at 7.34 Å, so its coupling is either missing or taken in by others. They have as many terms as there are energies, so nothing tests the fit.", "The Curie–Weiss temperature is much rougher than an ordering temperature, and can have the wrong sign where couplings compete.", "A coupling's neighbours are the number of such pairs that an atom of its first site has, on average.", "With the same couplings, quantum spins S would have mean-field and Curie–Weiss temperatures (S + 1)/S times as large as these classical ones.", "With a U the couplings and magnons may still be too strong. Classical spins order too low, which can hide that in the temperature.", "The remaining notes are on the crystal's structure and ground state.", "r²SCAN+U can choose the wrong magnetic order, or give one to a crystal that really has none.", "A U can give moments to a compound with one d electron that really has none, as it does the metal SrVO₃, and VO₂, whose ions really pair."], "structure": {"cell": {"a": 6.645, "b": 8.261, "c": 4.558, "beta": 99.53}, "sites": [["Ca", "2a", 0, 0, 0], ["V", "2a", 0, 0.6038, 0], ["Si", "4c", 0.2161, 0.2763, 0.4245], ["O", "2b", 0, 0.1993, 0.5], ["O", "4c", 0.1256, 0.7858, 0.27], ["O", "4c", 0.1749, 0.4428, 0.2384], ["O", "4c", 0.2124, 0.6341, 0.7904]], "relaxed_in": "r²SCAN+U (U = 1 eV on V)", "starting_structure": "a calculated one from the Alexandria database"}, "values": {"curie_temperature_K": 11, "mean_field_temperature_K": 16, "curie_weiss_temperature_K": 16, "model_keeps_the_order": true, "magnon_bandwidth_meV": 15, "spin_wave_stiffness_meV_Å2": 35, "exchange_stiffness_pJ_per_m": 0.11, "mean_spins_with_what_they_induce_μB": {"V": 1.0}, "chief_couplings": [{"pair": "V–V", "distance_Å": 4.56, "neighbours": 2, "J_meV": 0.78}, {"pair": "V–V", "distance_Å": 5.3, "neighbours": 4, "J_meV": 0.56}, {"pair": "V–V", "distance_Å": 6.62, "neighbours": 4, "J_meV": 0.06}, {"pair": "V–V", "distance_Å": 6.65, "neighbours": 2, "J_meV": 0.0}, {"pair": "V–V", "distance_Å": 7.41, "neighbours": 2, "J_meV": 0.0}]}, "ground_state": {"method": "r²SCAN+U", "program": "dft", "energy_above_hull_meV_per_atom": 56, "magnetic_order": "ferromagnetic"}, "notes_on_the_results": {"notes": ["All of one atom's couplings add up to: V +4.04 meV.", "In the model this order is stable against every small turn, so no spiral, canting or other order lies lower.", "The magnons are from linear spin-wave theory without anisotropy. Their stiffness is the geometric mean of three principal values that run from 26 to 42 meV Å²."]}, "run_times": {"this_property": ["r²SCAN+U single point, 6 runs (22 atoms, spin-polarised): from 15 s (36 k-points) to 23 s (45 k-points) on 4 vCPUs (AMD EPYC), summing to 1.8 min.", "r²SCAN+U single point, 4 runs (22 atoms, spin-polarised): from 13 s (40 k-points) to 39 s (45 k-points) on 16 vCPUs (Intel Xeon), summing to 83 s.", "UppASD, classical Heisenberg Monte Carlo temperature scan with the model's ground state and spin waves (1 spin and 7 couplings per cell, supercells of some thousands of spins): 17 s on 16 vCPUs (Intel Xeon).", "Together these used 34 vCPU-minutes."]}}